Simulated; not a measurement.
{"material": "amorphous SiO₂/largely crystalline HfO₂ with an oxide layer of 50% Mg and 50% Po, at 10.9×10¹⁴ cations/cm²", "family": "thinner and thicker dipole layers between amorphous silica and largely crystalline hafnia", "design": {"dopant": "Mg", "codopant": "Po", "share": 50, "cations": 12}, "added_cations_1e14_per_cm2": {"Mg": 5.44, "Po": 5.44}, "method": "Learned potentials made this structure. NEP89 quenched the two films, and PET-MAD relaxed them, and then, with every mass set to 25 u, melted the middle of the stack at 5000 K, held it at 3200 K for 4.5 ps, cooled it to 1400 K in 9 ps and then to 100 K, and relaxed it. r²SCAN at 500 eV (PAW, Γ point, dipole correction) then relaxed it for up to 12 steps, towards 0.12 eV/Å. Atoms tagged 0 stayed where the potentials put them, and those tagged 2 moved as one body. The undoped stacks' and crystalline oxides' values were calculated beforehand in the DFT code, with the same PAW files. A threshold shift is the vacuum step of a blank, which is the same stack with a layer of HfO₂, less this stack's. The blank's layer has as many cations as this one. What HSE06 adds to the blank is taken from a blank with eight. No cell was tested for whether bonds still join the silica to the hafnia.", "check_against_measurements": "At this dose the method failed its check. With La, Al and Y, mean shifts from the blank were 0.37 V off, where predicting no shift gives 0.29, though the three came out in the measured order. From the stack with no layer, which wasn't the check's zero, they were 0.20 V off. The measured values were interpolated or scaled from other doses, and the other elements and quantities are unchecked at this one. Measured with Mg alone, in other stacks: −0.2 V (Ritzenthaler et al., ICICDT 2015) and −0.5 V (Sato et al., VLSI Symposium 2008), both at unknown doses. No measured shift was compared for Po.", "limits": "There is no silicon channel, gate metal or fixed charge, and the layer was put at the interface by hand. The potentials have no explicit long-range electrostatics. PET-MAD's energies favour large dipoles more than r²SCAN's do, so it probably exaggerates differences between layers. The slab's free faces can set its gap. The melt's height is fixed by an assumed volume for each oxide, which the added thickness mostly repeats.", "note": "This is one small glass. Its step scatters from glass to glass by 0.6 to 1.2 V, depending on the layer, so only the mean of many is a prediction. A state's shares are as the DFT code divides it among the atoms, and another division would give other shares.", "zero_of_the_shifts": "The blank only adds HfO₂ to HfO₂, which should shift nothing, yet its vacuum step lies 0.41 ± 0.05 V from that of the stack with no layer, for an unknown cause. So the zero of these shifts is unsure by about that much, and those from the blank were mostly more negative than the measured ones.", "threshold_shift_of_all_cells_V": {"mean": -0.661, "standard_error": 0.072, "cells": 127, "mean_from_the_stack_with_no_layer": -0.252}, "r2SCAN": {"vacuum_step_hafnia_less_silica_eV": -0.399, "slab_gap_eV": 2.619, "highest_filled_state_shares": {"O": 0.95, "Si": 0.0, "Hf": 0.02, "Mg": 0.0, "Po": 0.02}, "lowest_empty_state_shares": {"O": 0.47, "Si": 0.02, "Hf": 0.01, "Mg": 0.01, "Po": 0.49}, "threshold_shift_V": -1.646, "largest_force_left_eV_per_angstrom": 0.106, "dopants": {"Mg": {"effective_coordination_number": 4.76, "oxygen_bond_angstrom": 2.046, "share_of_its_oxygens_on_Si": 0.27, "share_of_its_oxygens_on_Hf": 0.58}, "Po": {"effective_coordination_number": 3.45, "oxygen_bond_angstrom": 2.062, "share_of_its_oxygens_on_Si": 0.23, "share_of_its_oxygens_on_Hf": 0.59}}, "Si_O_Si_bridges": 44, "oxygens_on_one_Si": 9, "O_O_bonds": 0}, "structure_from_the_learned_potentials": {"cell_angstrom": [10.5, 10.5, 30.0], "elements": "O O O O Si O O Si O O O Si O O Si O O Si O O O O O O O O O O Si O Si O Si O O Si O Si O O O O Si O Si O O Si O O Si Si Si O O Si O O O O O Si Si O Si Si O Si Si Si O O O O O O O O O O Hf Hf Hf Hf Hf O Hf O O Hf Hf O O O O O O O O Hf O O O Hf Hf O Hf O O Hf Hf O Hf O O Hf O O O O O O Hf O O Hf Hf Hf O O Hf Hf Hf O Hf O O O O O O O O O O Mg O Po O Po O O Po Mg O O Po O Mg O O O Po O O O Mg Mg O O Po Mg O O", "tags": "010000101011000010001100101101100111011101101010101010001111111000110110212121212221211122121222221122121221111222212111122112112111222211111221111111111111111111111111111111", "positions_angstrom": [[1.927, 1.31, 7.708], [6.306, 7.054, 11.859], [3.949, 4.829, 5.937], [0.362, 1.265, 5.587], [1.901, 1.433, 6.075], [4.692, 8.739, 5.453], [4.908, 0.952, 12.017], [2.369, 4.428, 6.067], [1.308, 1.406, 12.498], [0.579, 6.617, 7.511], [9.713, 4.518, 12.001], [6.775, 6.856, 15.306], [9.398, 4.539, 7.288], [5.057, 4.369, 8.137], [8.849, 8.543, 6.132], [2.846, 0.21, 5.561], [0.622, 9.36, 12.238], [0.757, 1.27, 8.824], [10.086, 7.746, 5.411], [2.122, 8.178, 5.932], [9.356, 0.523, 12.655], [8.786, 7.104, 12.808], [7.41, 8.107, 5.5], [7.438, 3.297, 8.513], [5.531, 2.891, 10.289], [5.612, 6.641, 6.746], [5.263, 7.841, 9.547], [1.246, 6.249, 12.19], [5.364, 5.053, 6.707], [1.795, 3.891, 11.59], [6.061, 2.128, 11.642], [6.166, 9.104, 7.571], [8.04, 3.655, 7.036], [2.984, 1.655, 10.536], [0.303, 5.188, 9.665], [9.154, 8.449, 9.35], [9.86, 1.13, 8.02], [0.337, 0.35, 13.352], [6.691, 5.474, 14.436], [0.609, 2.407, 9.958], [2.357, 2.89, 5.513], [8.829, 9.906, 10.065], [7.424, 7.907, 12.728], [6.804, 4.389, 6.226], [1.672, 2.317, 11.205], [1.598, 4.3, 7.522], [2.878, 9.512, 10.979], [5.981, 8.136, 6.263], [4.592, 1.371, 15.784], [1.528, 5.65, 5.312], [3.888, 0.344, 10.852], [9.491, 1.085, 6.433], [6.14, 3.948, 9.262], [8.904, 10.156, 5.981], [3.611, 9.394, 7.759], [0.962, 7.053, 5.993], [2.347, 9.863, 16.824], [0.201, 8.15, 9.958], [7.987, 7.464, 9.92], [0.986, 10.454, 9.674], [6.5, 5.366, 9.984], [8.314, 0.056, 11.49], [6.471, 6.97, 10.229], [8.875, 8.168, 7.707], [4.966, 9.235, 8.65], [0.256, 5.11, 8.026], [3.224, 5.46, 15.174], [0.549, 4.978, 11.288], [3.306, 9.262, 6.159], [1.207, 9.29, 10.725], [4.94, 10.473, 9.662], [8.444, 2.309, 6.213], [2.458, 6.45, 24.626], [2.446, 0.187, 21.113], [2.454, 1.201, 24.629], [9.464, 10.433, 21.055], [5.956, 8.89, 24.685], [4.174, 5.212, 18.982], [4.203, 1.24, 22.675], [2.31, 7.266, 17.244], [9.457, 5.079, 23.154], [4.207, 2.494, 24.259], [0.708, 7.742, 24.256], [9.152, 3.469, 18.264], [7.705, 7.743, 24.256], [4.026, 10.238, 19.029], [0.812, 6.248, 20.49], [9.835, 9.166, 17.065], [7.706, 1.243, 22.674], [0.707, 2.492, 24.257], [0.625, 1.076, 20.537], [2.457, 8.891, 24.688], [5.361, 4.45, 17.001], [0.708, 3.964, 22.868], [0.702, 1.242, 22.673], [2.457, 3.642, 24.686], [9.455, 6.447, 24.627], [7.704, 6.493, 22.672], [7.87, 7.869, 19.22], [2.359, 8.788, 18.705], [5.955, 6.449, 24.626], [9.457, 3.638, 24.68], [2.515, 7.724, 20.444], [2.459, 10.329, 23.16], [0.52, 0.423, 16.647], [5.956, 1.2, 24.629], [5.956, 5.079, 23.156], [6.38, 3.265, 12.718], [0.42, 4.656, 19.11], [7.584, 6.378, 20.502], [4.167, 1.208, 20.477], [7.706, 9.216, 22.869], [5.956, 10.329, 23.159], [9.457, 8.887, 24.68], [5.957, 3.641, 24.683], [7.684, 1.362, 20.479], [4.204, 6.49, 22.669], [5.885, 2.486, 20.709], [9.442, 5.727, 21.078], [0.829, 10.352, 18.933], [5.88, 5.178, 20.94], [4.206, 3.964, 22.869], [4.206, 7.741, 24.256], [0.039, 4.084, 16.658], [9.591, 1.581, 17.461], [7.707, 2.494, 24.257], [6.07, 9.089, 19.247], [5.867, 3.842, 19.157], [4.206, 9.214, 22.87], [2.498, 5.26, 21.06], [4.108, 6.202, 17.119], [4.182, 6.578, 20.524], [9.458, 10.329, 23.157], [0.71, 9.215, 22.87], [2.457, 5.079, 23.156], [7.706, 3.965, 22.868], [5.882, 10.462, 20.901], [0.401, 7.195, 15.107], [2.084, 2.499, 20.091], [0.358, 7.742, 19.192], [7.355, 1.154, 15.476], [9.457, 1.197, 24.629], [0.706, 6.49, 22.672], [7.712, 4.864, 19.152], [5.877, 7.725, 20.757], [7.897, 4.707, 12.733], [9.487, 2.377, 20.119], [3.253, 6.136, 13.289], [4.472, 7.711, 18.608], [2.239, 3.602, 18.409], [0.727, 9.899, 14.646], [6.2, 9.884, 17.176], [10.471, 3.636, 14.669], [9.444, 9.23, 19.25], [8.056, 6.944, 16.25], [0.13, 1.58, 14.785], [9.983, 7.106, 16.91], [4.233, 2.432, 18.734], [7.756, 0.8, 17.407], [7.288, 2.366, 18.635], [7.759, 10.38, 19.135], [8.526, 3.574, 14.237], [6.553, 3.494, 15.407], [6.799, 8.073, 14.218], [7.389, 9.413, 12.166], [7.401, 1.33, 11.174], [3.622, 0.912, 17.392], [1.983, 8.44, 15.466], [1.878, 1.925, 17.249], [2.916, 7.977, 13.806], [5.804, 10.394, 15.24], [0.1, 7.629, 13.194], [7.968, 3.908, 16.708], [5.424, 7.198, 16.101]]}, "structure_after_r2SCAN": {"cell_angstrom": [10.5, 10.5, 30.0], "elements": "O O O O Si O O Si O O O Si O O Si O O Si O O O O O O O O O O Si O Si O Si O O Si O Si O O O O Si O Si O O Si O O Si Si Si O O Si O O O O O Si Si O Si Si O Si Si Si O O O O O O O O O O Hf Hf Hf Hf Hf O Hf O O Hf Hf O O O O O O O O Hf O O O Hf Hf O Hf O O Hf Hf O Hf O O Hf O O O O O O Hf O O Hf Hf Hf O O Hf Hf Hf O Hf O O O O O O O O O O Mg O Po O Po O O Po Mg O O Po O Mg O O O Po O O O Mg Mg O O Po Mg O O", "tags": "010000101011000010001100101101100111011101101010101010001111111000110110212121212221211122121222221122121221111222212111122112112111222211111221111111111111111111111111111111", "positions_angstrom": [[1.927, 1.31, 7.708], [6.025, 7.106, 11.78], [3.949, 4.829, 5.937], [0.362, 1.265, 5.587], [1.901, 1.433, 6.075], [4.692, 8.739, 5.453], [4.773, 0.887, 12.018], [2.369, 4.428, 6.067], [1.189, 1.279, 12.485], [0.579, 6.617, 7.511], [9.601, 4.505, 11.945], [6.431, 6.623, 15.202], [9.398, 4.539, 7.288], [5.057, 4.369, 8.137], [8.849, 8.543, 6.132], [2.846, 0.21, 5.561], [0.472, 9.284, 12.125], [0.757, 1.27, 8.824], [10.086, 7.746, 5.411], [2.122, 8.178, 5.932], [9.219, 0.493, 12.468], [8.461, 6.956, 12.713], [7.41, 8.107, 5.5], [7.438, 3.297, 8.513], [5.411, 2.793, 10.166], [5.612, 6.641, 6.746], [5.194, 7.786, 9.448], [1.142, 6.238, 12.072], [5.364, 5.053, 6.707], [1.681, 3.818, 11.652], [5.909, 2.052, 11.543], [6.166, 9.104, 7.571], [8.04, 3.655, 7.036], [2.883, 1.592, 10.542], [0.285, 5.139, 9.646], [9.054, 8.378, 9.334], [9.86, 1.13, 8.02], [0.123, 0.208, 13.26], [6.321, 5.33, 14.196], [0.543, 2.36, 9.982], [2.357, 2.89, 5.513], [8.662, 9.816, 10.011], [7.145, 7.845, 12.726], [6.804, 4.389, 6.226], [1.575, 2.24, 11.248], [1.598, 4.3, 7.522], [2.781, 9.435, 10.952], [5.981, 8.136, 6.263], [3.745, 1.054, 15.356], [1.528, 5.65, 5.312], [3.775, 0.27, 10.846], [9.491, 1.085, 6.433], [6.111, 3.898, 9.255], [8.904, 10.156, 5.981], [3.611, 9.394, 7.759], [0.962, 7.053, 5.993], [1.817, 9.488, 16.652], [0.097, 8.087, 9.915], [7.885, 7.368, 9.866], [0.938, 10.387, 9.586], [6.42, 5.289, 10.06], [8.13, -0.027, 11.415], [6.36, 6.914, 10.193], [8.875, 8.168, 7.707], [4.966, 9.235, 8.65], [0.256, 5.11, 8.026], [2.799, 5.213, 14.891], [0.456, 4.917, 11.262], [3.306, 9.262, 6.159], [1.111, 9.23, 10.648], [4.885, 10.432, 9.697], [8.444, 2.309, 6.213], [1.765, 5.895, 24.295], [1.76, -0.418, 20.758], [1.761, 0.646, 24.298], [8.778, 9.918, 20.71], [5.262, 8.335, 24.354], [3.558, 4.799, 18.63], [3.51, 0.686, 22.344], [1.718, 6.881, 17.022], [8.763, 4.524, 22.824], [3.513, 1.939, 23.928], [0.014, 7.188, 23.925], [8.543, 3.047, 17.994], [7.012, 7.188, 23.925], [3.399, 9.829, 18.78], [0.128, 5.768, 20.204], [9.367, 8.702, 16.739], [7.012, 0.688, 22.343], [0.013, 1.938, 23.926], [-0.056, 0.585, 20.256], [1.763, 8.336, 24.357], [4.816, 4.061, 16.682], [0.014, 3.409, 22.537], [0.009, 0.687, 22.342], [1.763, 3.087, 24.355], [8.762, 5.892, 24.296], [7.01, 5.938, 22.341], [7.184, 7.438, 18.959], [1.774, 8.443, 18.526], [5.261, 5.895, 24.296], [8.763, 3.084, 24.349], [1.844, 7.221, 20.156], [1.765, 9.774, 22.829], [-0.041, 0.033, 16.464], [5.262, 0.646, 24.298], [5.263, 4.524, 22.825], [6.192, 3.228, 12.566], [-0.247, 4.156, 18.897], [6.917, 5.911, 20.2], [3.484, 0.762, 20.208], [7.012, 8.661, 22.538], [5.263, 9.775, 22.828], [8.763, 8.332, 24.349], [5.263, 3.086, 24.352], [7.022, 0.86, 20.154], [3.511, 5.936, 22.339], [5.249, 1.995, 20.421], [8.758, 5.254, 20.764], [0.164, 9.905, 18.633], [5.2, 4.689, 20.62], [3.512, 3.409, 22.538], [3.512, 7.186, 23.926], [-0.401, 3.746, 16.472], [8.931, 1.164, 17.11], [7.013, 1.939, 23.926], [5.424, 8.63, 18.98], [5.237, 3.38, 18.88], [3.513, 8.659, 22.539], [1.83, 4.726, 20.679], [3.598, 5.842, 16.836], [3.522, 6.105, 20.226], [8.764, 9.774, 22.826], [0.017, 8.66, 22.539], [1.763, 4.524, 22.825], [7.012, 3.411, 22.537], [5.256, 9.971, 20.595], [0.104, 6.816, 14.795], [1.505, 1.97, 19.942], [-0.342, 7.253, 18.9], [6.577, 0.949, 15.142], [8.763, 0.642, 24.298], [0.012, 5.935, 22.341], [7.071, 4.405, 18.868], [5.2, 7.256, 20.48], [7.751, 4.716, 12.666], [8.843, 1.879, 19.811], [3.064, 6.077, 13.138], [3.837, 7.328, 18.344], [1.633, 3.166, 18.307], [0.266, 9.572, 14.465], [5.354, 9.693, 16.811], [10.194, 3.377, 14.514], [8.763, 8.756, 18.889], [7.711, 6.515, 16.13], [-0.142, 1.324, 14.631], [9.708, 6.669, 16.638], [3.606, 2.026, 18.471], [7.047, 0.452, 17.044], [6.656, 1.952, 18.326], [7.086, 9.938, 18.733], [8.308, 3.398, 14.027], [6.074, 3.296, 15.093], [6.528, 7.951, 14.223], [7.243, 9.358, 12.187], [7.212, 1.228, 11.062], [3.074, 0.528, 17.116], [1.561, 8.138, 15.281], [1.266, 1.523, 17.15], [2.87, 7.87, 13.833], [5.044, 10.173, 14.873], [-0.217, 7.548, 13.034], [7.47, 3.576, 16.418], [5.042, 6.841, 15.974]]}, "run_times": ["melt and quench of 2 cells with the learned potential PET-MAD, 64 runs (174 atoms): 2,159 to 5,844 s each on 4 vCPUs (AMD EPYC, Intel Xeon).", "r²SCAN relaxation, 128 runs (174 atoms): 508 to 2,954 s each on 16 vCPUs (AMD EPYC, Intel Xeon).", "HSE06 single point, 4 runs (174 atoms): 959 to 1,443 s each on 16 vCPUs (AMD EPYC)."]}